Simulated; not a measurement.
{"formula": "WMo3Te2Se4S2", "space_group": "P3m1", "property": "optical response and colour of a metal", "method": {"name": "r²SCAN+rVV10", "program": "dft", "known_error": "In our tests on 21 metals, its reflectance near 633 nm missed the measured one by 4 percentage points in the median, but by 19 to 28 in copper, TiN and AuAl₂, and in an earlier test by 38 in VN."}, "notes": ["The spectrum is that of independent particles, without local fields or spin–orbit coupling. The free electrons' damping isn't calculated, but taken as 0.1 eV. The transitions between bands are smeared by 0.1 eV, and their lifetimes, which would smooth peaks and dips, are left out.", "A reflectance is a flat surface's at normal incidence, and the colour is that of its mirror reflection in daylight. They and ε are means over polarisations. The film is free-standing and has that mean ε, and the sunlight is AM1.5G. The sphere is far smaller than the wavelength, and a value for a range is a mean over photon energy.", "Local fields would change ε most for light polarised perpendicular to its layers."], "caution": "Some of these results are doubtful; see the notes after them.", "structure": {"cell": {"a": 3.326, "c": 26.427}, "sites": [["W", "1a", 0, 0, 0], ["Mo", "1a", 0, 0, 0.4913], ["Mo", "1b", "1/3", "2/3", 0.2526], ["Mo", "1b", "1/3", "2/3", 0.7383], ["Te", "1b", "1/3", "2/3", 0.0715], ["Te", "1b", "1/3", "2/3", 0.9285], ["Se", "1a", 0, 0, 0.6758], ["Se", "1a", 0, 0, 0.8007], ["Se", "1b", "1/3", "2/3", 0.4288], ["Se", "1b", "1/3", "2/3", 0.5537], ["S", "1a", 0, 0, 0.1955], ["S", "1a", 0, 0, 0.3097]], "relaxed_in": "r²SCAN+rVV10", "starting_structure": "a calculated one from the Alexandria database"}, "values": {"unscreened_plasma_energy_of_free_electrons_eV": null, "polarisation_of_plasmon_and_onset": "none, as they are those of the mean ε", "lowest_plasmon_eV": null, "interband_onset_eV": 1.07, "reflectance_percent": {"450 nm": 46, "550 nm": 44, "633 nm": 42, "650 nm": 42}, "permittivity_at_633_nm": {"ε1": 21, "ε2": 8.3}, "interband_ε2": {"0.5 eV": 0.02, "0.75 eV": 0.08, "1 eV": 0.43, "1.25 eV": 2.0, "1.5 eV": 4.3, "2 eV": 9.3, "3 eV": 15, "5 eV": 14}, "colour_CIELAB": {"L*": 72, "a*": -1, "b*": -2, "C*": 2}, "sunlight_absorbed_by_an_opaque_piece_percent": 59, "daylight_through_a_10_nm_film_percent": 26, "width_of_hyperbolic_range_eV": 0.0, "absorption_of_a_small_sphere_in_water_um2_per_um3": {"400 to 700 nm": 6.1, "700 to 1350 nm": 0.74}, "mean_interband_ε2_from_800_to_2500_nm": 1.3}, "ground_state": {"method": "r²SCAN+rVV10", "program": "dft", "energy_above_hull_meV_per_atom": 79, "magnetic_order": "none"}, "notes_on_the_results": {"notes": ["In this method it is a semimetal, whose few free carriers depend on how the Fermi level is smeared. Their plasma energy comes out about 0.5 eV (0.6 across c and 0.0 along c), which is too rough to count as a value, and the plasmon gets none either.", "Up to 8 eV, the mean ε₂ of the transitions between bands has local peaks of 18 at 2.6 eV and 16 at 4.6 eV. It first reaches 1 at 1.07 eV.", "At 633 nm, by axis, ε is 25 + 11i across c and 14 + 2.3i along c. Depending on the polarisation, it reflects 47% across c and 33% along c, a contrast of 14 points.", "Between 0.5 and 5 eV, a small sphere of it in water absorbs with its most prominent peak at 3.20 eV, where its cross-section for each volume is 17 μm² per μm³ and ε is 2.0 + 13i for the polarisation that absorbs most. By 5 eV that cross-section has risen further, to 37. The sphere's plasmon needs ε₁ near −3.5 and a small ε₂.", "From 6.48 eV to 7.77 eV, ε₁ is negative for one polarisation and positive for another, and that is the widest of several such stretches. But to count as hyperbolic it has to be larger in size than ε₂ in both, and no such range is 0.05 eV wide. Within that stretch it comes nearest at 7.28 eV, where ε is −2.4 + 3.9i across c and 1.6 + 7.3i along c.", "The remaining notes are on the crystal's structure and ground state.", "Another structure of this formula, one from the Materials Project in space group P3m1 too but with its atoms arranged differently, lies 20 meV per atom below the crystal.", "The ground state's bands, in r²SCAN+rVV10, touch or overlap only slightly, and that functional can close a real gap."]}, "run_times": {"this_property": ["r²SCAN+rVV10 single point with independent-particle optics (12 atoms, 338 k-points, 175 bands, k·p interpolation between the k-points): 54 s on 16 vCPUs (AMD EPYC)."]}}